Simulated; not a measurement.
{"formula": "TiIrZnAl", "space_group": "F-43m", "property": "quasiparticle band gap", "method": {"name": "G₀W₀ from r²SCAN with the DFT code's correction for the incomplete basis, without phonons or spin–orbit coupling, but for the values that name the coupling", "program": "The DFT code, with the basis correction from", "known_error": "In our tests on 28 compounds of Ti, V or Cr, G₀W₀ from r²SCAN with the basis correction and the self-energy's diagonal alone missed 9 measured band gaps by 0.3 eV on average (by 6% in the median) and by 0.9 at worst, and was too wide in 7 and too narrow in 2. It lay from 0.27 eV below to 2.61 eV above the 19 measured optical gaps, which excitons can lower, and differed from them by 32% in the median. Spin–orbit coupling was included in 24 of those tests."}, "notes": ["For the gap with spin–orbit coupling, each band edge is moved as the coupling moves it in r²SCAN."], "values": {"band_gap_eV": 0.46, "gap_type": "indirect", "valence_top_at": "L", "conduction_bottom_at": "X", "least_direct_gap_eV": 1.09, "least_direct_gap_at": "L", "numerical_error_eV": 0.25, "quasiparticle_weight_at_valence_top": 0.74, "quasiparticle_weight_at_conduction_bottom": 0.74, "gap_between_the_same_states_in_r²SCAN_eV": 0.42, "gap_between_the_same_states_with_bare_exchange_eV": null, "band_gap_with_spin_orbit_eV": 0.44, "least_direct_gap_with_spin_orbit_eV": 1.02}, "structure": {"cell": {"a": 6.117}, "sites": [["Ti", "4a", 0, 0, 0], ["Ir", "4c", 0.25, 0.25, 0.25], ["Zn", "4d", 0.75, 0.75, 0.75], ["Al", "4b", 0.5, 0.5, 0.5]], "relaxed_in": "r²SCAN", "starting_structure": "a calculated one from the Alexandria database"}, "ground_state": {"method": "r²SCAN", "program": "dft", "energy_above_hull_meV_per_atom": 0, "band_gap_eV": 0.42, "band_gap_with_spin_orbit_eV": 0.39, "magnetic_order": "none"}, "notes_on_the_results": {"notes": ["On 343 k-points, with the screening and the empty bands cut off at 100 eV, G₀W₀'s gap is an unconverged 0.66 eV between the final edge states. Extrapolating the mesh, from 128 and 343 points, changes that by −0.03 eV. The DFT code's own correction for the incomplete basis, taken from two further runs on that finer mesh, one without it and one with it and with the program's own choice of bands and screening cutoff, changes it by −0.17 eV. An edge lies between the mesh's points, where the correction is interpolated. The numerical error is about ±0.25 eV, mostly from the basis. The basis's share of that error isn't measured for this crystal, but is taken as 40% of the correction, and at least 0.25 eV.", "An edge lies at a k-point that only the coarser mesh has, so the gap with bare exchange isn't given.", "The compact d levels of Ir, Ti and Zn converge very slowly with the basis in GW, so where they form a band edge, the gap rests on the DFT code's correction for that basis, and may be off by a few tenths of an eV. Its accuracy isn't established for Ir, Ti and Zn, where the error may be larger.", "As is usual, this G₀W₀ takes only the self-energy's diagonal, and linearises the quasiparticle equation. The weights Z are from the runs without the basis correction.", "The DFT code gives the quasiparticle levels and their correction for the basis, and our own scripts extrapolate them in k-points and interpolate them onto a denser mesh of k-points."]}, "run_times": {"this_property": ["G₀W₀@r²SCAN quasiparticle energies with their ground state, 2 runs (4 atoms, 152 bands, 100 eV screening cutoff): 16 s (128 k-points) and 45 s (7×7×7 k-mesh) on 4 vCPUs (Intel Xeon).", "r²SCAN single point with band energies (4 atoms, 7×7×7 k-mesh, bands at 25 k-points): 3 s on 4 vCPUs (AMD EPYC).", "G₀W₀@r²SCAN quasiparticle energies without the basis correction, with their ground state (4 atoms, 7×7×7 k-mesh, 152 bands, 100 eV screening cutoff): 2.0 min on 4 vCPUs (Intel Xeon).", "G₀W₀@r²SCAN quasiparticle energies with the basis correction, with their ground state (4 atoms, 7×7×7 k-mesh, 116 bands, 100 eV screening cutoff): 2.3 min on 4 vCPUs (Intel Xeon).", "r²SCAN+SOC single point with band energies (4 atoms, 7×7×7 k-mesh, with a search for the band edges over many further k-points): 5 s on 4 vCPUs (AMD EPYC).", "Together these used 22 vCPU-minutes."]}}